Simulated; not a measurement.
{"formula": "BaCu2P4", "space_group": "Fddd", "property": "surface energy and work function", "of": {"face": "(0 0 1)", "terminations": ["Ba, with 2 P at 1.03 Å beneath it as cut", "2 P, with Cu at 1.28 Å beneath it as cut"]}, "method": {"name": "r²SCAN on a slab", "program": "dft", "known_error": "In our r²SCAN tests, work functions were 0.2 eV too low on average and up to 0.7 (37 faces of 16 crystals), and five elements' mean surface energies within 21% of measurement; compounds' are untested."}, "notes": ["The surface stress is rough: in our test on one face of a metal, it went from 0.8 to 1.9 N/m with the mesh and the thickness.", "The slab's two sides differ, so its energy and stress are their means, and any pair of numbers is in the order of the terminations.", "The slab is bare and stoichiometric. A learned potential (PET-OMat) chose its cut and starting positions, from which r²SCAN relaxed it, with its middle held. A reconstruction may have been missed, and no other thickness was tried."], "structure": {"origin_choice": 2, "cell": {"a": 5.436, "b": 10.204, "c": 18.948}, "sites": [["Ba", "8a", 0.125, 0.125, 0.125], ["Cu", "16g", 0.125, 0.125, 0.5033], ["P", "32h", 0.0578, 0.3154, 0.5707]], "relaxed_in": "r²SCAN", "starting_structure": "a calculated one from the Materials Project", "slab": {"atoms": 28, "thickness_A": 18.9, "surface_cell": {"a": 5.44, "b": 5.78, "gamma": 62.0}}}, "values": {"mean_surface_energy_J_per_m2": 0.83, "work_function_eV": [2.1, 5.03], "mean_tensile_surface_stress_averaged_over_directions_N_per_m": 0.4, "outer_atoms_move_out_from_slab_middle_A": [{"Ba": -0.31}, {"P": -0.34}]}, "ground_state": {"method": "r²SCAN", "program": "dft", "energy_above_hull_meV_per_atom": 0, "magnetic_order": "none"}, "notes_on_the_results": {"notes": ["The cut breaks 14.4 Ba–P (3.22 to 3.34 Å) and 7.2 P–P (2.18 Å) bonds per nm², besides 14.4 Ba–P (3.79 to 3.89 Å) contacts, for the two new faces together.", "Another cut of this face gives 0.84 J/m²."]}, "run_times": {"this_property": ["The learned potential PET-OMat, first guess at the structure, which DFT may not use (14 atoms): 12 s on 4 vCPUs (AMD EPYC).", "The learned potential PET-OMat, screening and relaxations of candidate slabs, 3 runs (at most 112 atoms): from 67 s (1 face) to 5.6 min (12 faces) on 16 vCPUs (AMD EPYC), summing to 8.4 min.", "r²SCAN relaxation in a fixed cell, 4 runs (cell with vacuum): from 42 s (42 atoms, 28 k-points, 5 steps) to 95 s (56 atoms, 28 k-points, 6 steps) on 16 vCPUs (AMD EPYC), summing to 4.7 min.", "r²SCAN single point, 8 runs: from 27 s (14 atoms, 700 k-points) to 1.7 min (56 atoms, 36 k-points, cell with vacuum) on 16 vCPUs (AMD EPYC), summing to 8.5 min.", "Together these used 5.8 vCPU-hours.", "These runs were for 4 cuts of its faces together."]}}